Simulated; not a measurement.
{"formula": "La12Co5Sn", "space_group": "Immm", "property": "orbital make-up of the electronic states", "method": {"name": "r²SCAN, with Löwdin's projections of the states", "program": "our DFT code", "known_error": "In our tests on 61 crystals, our DFT code and VASP agreed within 0.05 eV on a centre and 1 point on a share nine times in ten, but another choice of orbitals often changes a share by 10 to 60% of itself, and typically moves a centre by 0.1 eV, or by 0.3 for an early metal's d and 0.7 for a metal's p."}, "notes": ["Our DFT code projects the states on free atoms' orbitals, made orthogonal by Löwdin's method, and our own script averages over energy, so counts and shares are approximate.", "A shell's centre is the mean energy of the middle 80% of its filled states, over all its element's atoms, and its marks are the means around their 10% and 90% points. Its count includes its share of the bonds, so a formally empty shell has one too.", "Energies are from the Fermi level, and states are counted down to −12 eV, or −17 for La 5d, Sn 5s and Sn 5p. A shell may have gaps between its marks, so its centre is a mean and needn't be a level. Weight in a distant band can pull a mark far out, and the centre too.", "Densities of states are of both spins, and are converged to about 5%, except beside narrow peaks and in dips. Those at the Fermi level are averaged over about 0.1 eV, so beside a steep edge they take in its tail.", "The rest of the states lies in shells that aren't named, such as most elements' outer s, or in no orbital, as between the atoms. Most metals' empty p shells aren't projected on, so their neighbours' counts and shares take in part of that weight.", "The d shell of La is wide enough to take in part of the neighbours' states, so its weight in the filled states and at the Fermi level can be too high.", "The f shell of La is empty in the free atom, so its count is mixed in from other states, and its weight in the filled states and at the Fermi level depends much on the projection.", "These states are calculated without spin–orbit coupling, which would split Sn 5p.", "The remaining notes are on the crystal's structure and ground state.", "r²SCAN puts the magnetic metals Cr, Fe and Co too low in energy beside many of their compounds, so one that has been made can seem unstable, most of all where that element is among its competing phases.", "r²SCAN can give a metal moments that are too large, or that the real one lacks, and can choose the wrong order."], "caution": "The crystal's structure or ground state is in some doubt; see the notes after the results.", "structure": {"cell": {"a": 9.631, "b": 10.085, "c": 10.452}, "sites": [["La", "8l", 0, 0.1907, 0.2103], ["La", "8m", 0.3177, 0, 0.3306], ["La", "8n", 0.3046, 0.1723, 0], ["Co", "2a", 0, 0, 0], ["Co", "4g", 0, 0.3099, 0], ["Co", "4j", 0.5, 0, 0.1452], ["Sn", "2c", 0.5, 0.5, 0]], "relaxed_in": "r²SCAN", "starting_structure": "a calculated one from the Alexandria database"}, "values": {"filled_shells": {"La 5d": {"electrons_per_atom": 2.3, "centre_eV": -1.55, "lower_mark_eV": -2.9, "upper_mark_eV": -0.4}, "La 4f": {"electrons_per_atom": 0.2, "centre_eV": -1.3, "lower_mark_eV": -2.4, "upper_mark_eV": -0.3}, "Co 3d": {"electrons_per_atom": 7.9, "centre_eV": -1.72, "lower_mark_eV": -2.5, "upper_mark_eV": -0.9}, "Sn 5s": {"electrons_per_atom": 1.4, "centre_eV": -7.24, "lower_mark_eV": -7.3, "upper_mark_eV": -5.9}, "Sn 5p": {"electrons_per_atom": 3.0, "centre_eV": -1.89, "lower_mark_eV": -2.8, "upper_mark_eV": -0.7}}, "states_at_the_fermi_level_per_eV_per_atom": 0.67, "mean_states_per_eV_per_atom_in_ranges_from_the_fermi_level": {"−1.5 to 0 eV": 1.21, "−0.3 to 0 eV": 0.67, "0 to 0.3 eV": 0.78, "0 to 1.5 eV": 1.27}, "shares_at_the_fermi_level_percent": {"La 5d": 62, "Co 3d": 14, "La 4f": 6, "Sn 5p": 2, "the rest": 16}, "states_at_the_fermi_level_per_eV_per_atom_of_its_element": {"La 5d": 0.62, "La 4f": 0.061, "Co 3d": 0.34, "Sn 5s": 0.013, "Sn 5p": 0.26}}, "ground_state": {"method": "r²SCAN", "program": "our DFT code", "energy_above_hull_meV_per_atom": 42, "magnetic_order": "antiferromagnetic"}, "notes_on_the_results": {"notes": ["Within 1.5 eV of the Fermi level the density of states, per eV and atom and averaged over about 0.1 eV, is highest (2.31) at the lower end of that range. Within 1.5 eV of the Fermi level it is lowest (0.67) at −0.05 eV.", "The remaining notes are on the crystal's structure and ground state.", "The crystal's relaxation moved far from the starting structure."]}, "run_times": {"this_property": ["Our DFT code, r²SCAN single point with density of states (36 atoms, 4×4×4 k-mesh, 7×7×7 k-mesh for the density of states, spin-polarised): 19 min on 16 vCPUs (AMD EPYC)."]}}